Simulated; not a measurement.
{"molecule": "CoHF", "what": "The cross section and rate for the ionisation of fluorohydridocobalt by electrons, with its polarisability, in the gas", "formula": "HCoF", "about": "Each species is calculated as one molecule in vacuum, in its lowest form found. Molecules are chosen to fill series, and some have never been made.", "series": ["The ions of MHF, in the gas", "The ions of CoFX, in the gas", "The ions of CoHX, in the gas", "The ions of CoHₙF, in the gas", "The ions of CoH₂₋ₙFₙ, in the gas", "The ions of CoHFₙ, in the gas"], "method": {"structure": "The lowest form found of the neutral, a quartet, from starts that the learned potential OrbMol-v2 proposed. It was relaxed in ωB97X-D3(BJ), in PySCF.", "cross_section": "The binary-encounter-Bethe (BEB) model of Kim and Rudd (Phys. Rev. A 50, 3954), a formula with no fitted constant, on the binding and kinetic energies of Hartree–Fock orbitals from PySCF 2.15.1. Those are in def2-TZVP. The level with the largest share (59%) of the orbital that ωB97X-D3(BJ)'s ion lacks is moved to ωB97M-V's vertical ionisation energy, as is any that lies above that, and the others keep Hartree–Fock's energies, which are often too deep. The rates depend strongly on those levels, so they're rougher than the peak. It's the total over all the ions that a collision gives, but leaves out excitation followed by autoionisation. Orbitals of like energies are listed together. Atoms beyond Ne have that basis uncontracted, and SBKJC core potentials, after Huo and Kim (Chem. Phys. Lett. 319, 576). Ionisation from those cores is left out.", "on_G₀W₀'s_levels": "The same sum, on ωB97X-D3(BJ)'s orbitals in that basis, with their binding energies from PySCF's G₀W₀ (density-fitted, by analytic continuation), and with no level moved. Each estimates a band of the photoelectron spectrum, without spin–orbit coupling, though beyond about 20 eV a real band often breaks up into satellites. Levels that DFT puts deeper than 40 eV only keep DFT's energies, and are marked so. A level's make-up is Löwdin's, in the free atoms' orbitals. Each spin has levels of its own, which only roughly stand for the ion's multiplets.", "dipole_and_polarisability": "ωB97M-V without its VV10 term, in PySCF, with all electrons in x2c-TZVPPall and diffuse functions. The polarisability is the electronic part alone, from the dipole in small static fields."}, "checks_against_measurements": ["On 1 measured peak cross section of a transition metal's compound, BEB on Hartree–Fock's levels is off by 0.30 Å² (2.0%), but that is too few to judge. BEB on G₀W₀'s levels is off by 9.7%.", "The rates, and the cross sections away from the peak, aren't checked.", "On 23 measured first photoelectron bands of transition metals' compounds (mostly closed shells), G₀W₀ is off by a mean of 0.25 eV (2.6%) and at most 0.7 eV, which passes the limit of 5% that was set beforehand. Their deeper levels aren't checked.", "On 16 measured polarisabilities (of hydrides, halides, three metallocenes and OsO4), ωB97M-V is off by a mean of 0.31 Å³ (3.6%), which passes the limit of 6% that was set beforehand, as do its trends. It had no case like this one, so this counts as unchecked."], "vertical_ionisation_energy_eV": {"ωB97M-V": 11.22, "PBE0-D3(BJ)": 11.02, "r²SCAN-D4": 10.67, "B2GP-PLYP-D3(BJ)": 11.28, "CCSD(T)": 11.21}, "Hartree–Fock_orbitals_[binding_eV,kinetic_eV,electrons]": [[11.5, 18.8, 1], [12.3, 21.0, 1], [14.7, 131.2, 2, "moved to the ionisation energy"], [15.1, 98.1, 3], [16.5, 80.2, 1], [16.7, 162.4, 2], [19.0, 214.7, 2], [20.4, 218.2, 2], [20.7, 191.1, 1], [40.1, 105.3, 2], [78.1, 114.0, 3], [88.0, 116.3, 3], [122.1, 60.1, 1], [130.4, 61.0, 1], [712.9, 1013.4, 2]], "BEB_cross_section_Å²": {"12 eV": 0.0561, "15 eV": 0.49, "20 eV": 1.38, "30 eV": 2.78, "50 eV": 4.04, "70 eV": 4.48, "100 eV": 4.64, "200 eV": 4.2, "500 eV": 2.85, "1000 eV": 1.85}, "its_peak": {"eV": 102, "Å²": 4.64}, "BEB_rate_coefficient_for_Maxwellian_electrons_m³_per_s": {"kT = 2 eV": {"value": 6.7e-17, "with_the_methods'_highest_and_lowest_ionisation_energies": [6.6e-17, 7.5e-17]}, "kT = 3 eV": {"value": 6.6e-16, "with_the_methods'_highest_and_lowest_ionisation_energies": [6.5e-16, 7.1e-16]}, "kT = 5 eV": {"value": 4.9e-15, "with_the_methods'_highest_and_lowest_ionisation_energies": [4.8e-15, 5.1e-15]}, "kT = 10 eV": {"value": 2.8e-14, "with_the_methods'_highest_and_lowest_ionisation_energies": [2.8e-14, 2.8e-14]}}, "on_G₀W₀'s_levels": {"G₀W₀_levels_[binding_eV,kinetic_eV,electrons,make-up]": [[11.5, 26.1, 1, "61% H 1s, 30% Co 4s"], [11.7, 33.8, 1, "66% H 1s"], [11.8, 183.3, 2, "72% Co 3d, 28% F 2p"], [13.2, 126.8, 3, "70% F 2p, 25% Co 3d"], [14.0, 112.8, 2, "68% F 2p, 31% Co 3d"], [14.5, 207.0, 2, "92% Co 3d"], [15.0, 83.2, 1, "74% F 2p"], [15.7, 193.8, 2, "84% Co 3d"], [16.5, 156.4, 1, "61% Co 3d, 31% F 2p"], [34.9, 106.8, 2, "94% F 2s"], [69.1, 113.9, 3, "100% Co 3p", "DFT's"], [73.4, 115.4, 3, "100% Co 3p", "DFT's"], [107.3, 59.9, 1, "99% Co 3s", "DFT's"], [111.3, 60.5, 1, "99% Co 3s", "DFT's"], [671.9, 1012.9, 2, "100% F 1s", "DFT's"]], "BEB_cross_section_Å²": {"12 eV": 0.0418, "15 eV": 0.515, "20 eV": 1.59, "30 eV": 3.08, "50 eV": 4.48, "70 eV": 4.99, "100 eV": 5.21, "200 eV": 4.78, "500 eV": 3.27, "1000 eV": 2.13}, "its_peak": {"eV": 106, "Å²": 5.21}, "BEB_rate_coefficient_for_Maxwellian_electrons_m³_per_s": {"kT = 2 eV": 6.9e-17, "kT = 3 eV": 7.1e-16, "kT = 5 eV": 5.4e-15, "kT = 10 eV": 3.1e-14}, "agreement": "Its first level, at 11.48 eV, is 2% above ωB97M-V's vertical ionisation energy. Its peak is 12% above that on Hartree–Fock's levels, and its rate at kT = 3 eV is 8% above theirs."}, "in_ωB97M-V": {"dipole_moment_D": 1.38, "mean_polarisability_Å³": 4.11}, "atoms_in_ωB97X-D3(BJ)_Å": "Co 0.000 0.000 0.000; H -0.825 -1.266 -0.445; F 0.930 1.420 0.504", "run_times": ["ωB97X-D3(BJ) relaxations of a neutral species, with its vibrations, and its single points in four functionals and with spin–orbit coupling, and its ions at that structure, its Hartree–Fock orbitals and its dipole in small fields, in PySCF (3 atoms): 166 s on 4 vCPUs (AMD EPYC).", "ωB97X-D3(BJ) single points of a neutral and its cation, with the neutral's Hartree–Fock orbitals and G0W0 levels, in PySCF (3 atoms): 25 s on 4 vCPUs (AMD EPYC)."]}